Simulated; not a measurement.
{"formula": "La8SnSb3Te4", "space_group": "R-3m", "property": "Mössbauer parameters", "of": {"nucleus": "121Sb"}, "method": {"name": "r²SCAN+rVV10", "program": "dft", "known_error": "In our tests its isomer shifts missed 16 measured ones by 0.5 mm/s on average, and its quadrupole couplings missed 83 measured ones of various elements, three of them Sb's, by 10% in the median."}, "notes": ["The parameters are for atoms at rest. Velocities are for the γ ray of 37.13 keV. The coupling is eQVzz, for the ground level's tabulated quadrupole moment Q of −543 mb (Stone, IAEA, INDC(NDS)-0833, 2021).", "The isomer shift is against InSb, from the density at the nucleus by a straight line that is fitted to the measured shifts of 16 sites. In our tests that line put InSb itself at +0.47 mm/s, and not at zero. How well it ranks similar crystals hasn't been tested.", "Spin–orbit coupling is left out, which can move the gradients at and beside Sn, Sb and Te. In our tests it moved some heavy elements' by next to nothing, and Bi's in Bi₂Se₃ by over half."], "caution": "Some of these results are doubtful; see the notes after them.", "structure": {"cell": {"a": 9.211, "c": 22.541}, "sites": [["La", "6c", 0, 0, 0.253], ["La", "18h", 0.1656, 0.8344, 0.0802], ["Sn", "3a", 0, 0, 0], ["Sb", "9e", 0.5, 0, 0], ["Te", "3b", 0, 0, 0.5], ["Te", "9d", 0.5, 0, 0.5]], "relaxed_in": "r²SCAN+rVV10", "starting_structure": "a calculated one from the Alexandria database"}, "values": {"sites": {"Sb": {"isomer_shift_mm_per_s": 1.19, "quadrupole_coupling_mm_per_s": -0.81, "Vzz_1e21_V_per_m2": 1.85, "asymmetry": 0.6, "Vzz_axis": "along c"}}}, "ground_state": {"method": "r²SCAN+rVV10", "program": "dft", "energy_above_hull_meV_per_atom": 2, "magnetic_order": "none"}, "notes_on_the_results": {"notes": ["At Sb, a coarser mesh of k-points changes the quadrupole coupling by 0.06 mm/s.", "By Löwdin's projections, Sb's valence shell holds 1.52 s and 3.89 p electrons, of which the p orbital along the axis of Vzz holds 1.31 electrons, and the two across it 1.29 each on average. These counts move charge from anions to cations, so they compare only between sites with like neighbours, and to about 0.03 electron. In our tests an imbalance of under 0.2 electron followed the gradient poorly. In a few test crystals an s electron was worth about −19 mm/s of shift, and a p electron +1."]}, "run_times": {"this_property": ["r²SCAN+rVV10 single point with electric field gradients, 2 runs (16 atoms): 23 s (6×6×6 k-mesh) and 45 s (7×7×7 k-mesh) on 16 vCPUs (Intel Xeon).", "r²SCAN+rVV10 single point (16 atoms, 432 k-points): 45 s on 16 vCPUs (AMD EPYC).", "Together these used 30 vCPU-minutes."]}}